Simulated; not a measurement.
{"formula": "Al2AsP", "space_group": "P-4m2", "property": "point defect", "of": {"defect": "O on P's site"}, "method": {"name": "DD-RSH-CAM supercell at one k-point, with the atoms held where r²SCAN left them after a search in PBEsol, and corrected for its size", "program": "VASP 6.6.1, with our DFT code for the band gap and the permittivities, and pydefect 0.10.1 for the correction", "known_error": "Seventeen donors' levels were 0.19 eV from measured ones on average, but the six deeper than 0.1 eV were 0.4 off and the worst 1.7."}, "notes": ["Charges from +1 to −1 were calculated, in a supercell of 48 atoms whose images lie 10.4 Å apart. There, at one mean-value k-point, away from Γ, VASP relaxed twelve defect structures with PBEsol, and then, with r²SCAN, the best at each charge that the defect held. A relaxation stops, often at its first step in the second functional, once it is predicted to gain under 4 meV more in the first or 8 meV in the second, and that gain is counted. One that runs out of steps may have up to 50 meV left. The size correction (after Kumagai and Oba) uses a static permittivity of 9.8 to 9.9 by axis.", "VASP then ran DD-RSH-CAM on four of the defect's structures and on the perfect cell, with the atoms held. Those are the states that were stable in r²SCAN or might become so, and the hybrid hasn't tested any other charge. The valence-band top is the perfect cell's highest level, moved by r²SCAN's step from its k-point to the true top, and the gap of 2.1 eV is DD-RSH-CAM's by our DFT code. DD-RSH-CAM's share of exact exchange falls from 100% at short range to 13% at long range, which is the inverse of the crystal's electronic permittivity, and is half way between at 0.4 Å.", "Only the nearest neighbours are listed, so longer bonds may be left out.", "The remaining notes are on the crystal's structure and ground state.", "The gap in r²SCAN is typically 20 to 30% too narrow, by our tests."], "caution": "Some of these results are doubtful; see the notes after them.", "values": {"host_band_gap_eV": 2.11, "stable_charges": [1, 0, -1], "transition_levels": [{"charges": "+1/0", "above_valence_band_eV": 1.71, "below_conduction_band_eV": 0.4}, {"charges": "0/-1", "above_valence_band_eV": 1.76, "below_conduction_band_eV": 0.36}]}, "structure": {"cell": {"a": 3.943, "c": 5.578}, "sites": [["Al", "2g", 0, 0.5, 0.2581], ["As", "1a", 0, 0, 0], ["P", "1c", 0.5, 0.5, 0.5]], "relaxed_in": "r²SCAN", "starting_structure": "a calculated one, made by putting other elements into a structure from the Materials Project or the Crystallography Open Database and relaxing it with the learned potential PET-OMat"}, "ground_state": {"method": "r²SCAN", "program": "our DFT code", "energy_above_hull_meV_per_atom": 7, "magnetic_order": "none"}, "notes_on_the_results": {"notes": ["As the Fermi level rises through the gap, the defect's charge goes from +1 to 0, then −1. (+1/0) lies 1.71 eV above the valence-band top and 0.40 eV below the conduction-band bottom. (0/−1) lies 1.76 eV above the valence-band top and 0.36 eV below the conduction-band bottom.", "Counting from the valence-band top, the study from r²SCAN's energies, in HSE06's gap of 1.9 eV, has (+1/0) at 1.46 eV; (0/−1) unsettled at 1.76 eV. That puts (+1/0) 0.46 eV below HSE06's conduction-band bottom. That study's energy at a charge of 0 isn't plain r²SCAN's, whose self-interaction tends to spread a carrier. The trapped electron's energy is taken from its orbital, as calculated in the same structure without that carrier. Not all of that study's levels are settled.", "At a charge of +1, it has 3 Al at 1.93 Å, where P had 4 Al at 2.39 Å (of which 1 Al is now 3.57 Å away), and lies 0.5 Å off the site. At a charge of 0, with one unpaired electron and 39% of the atoms' spin on one Al, it has 3 Al at 1.91 Å, where P had 4 Al at 2.39 Å (of which 1 Al is now 3.24 Å away), and lies 0.7 Å off the site. At a charge of −1, it has 3 Al at 1.84 to 1.98 Å, where P had 4 Al at 2.39 Å (of which 1 Al is now 3.11 Å away), and lies 0.8 Å off the site, and one Al atom has moved 0.8 Å towards the defect's site.", "With self-interaction taken out, the study in r²SCAN traps an electron 0.46 eV from the conduction-band bottom, at a charge of 0. Methods can differ by half an eV or more on such a carrier, even on one structure.", "The charge 0 is stable by only 0.03 eV, which is within this method's error, so it may not be stable at all.", "Another form of this crystal is 3 meV per atom lower, so this one may be unstable to a distortion that this supercell can't hold."]}, "run_times": {"this_property": ["Our DFT code, r²SCAN DFPT permittivity and Born charges with their ground state (4 atoms, 245 k-points, 700-point k-mesh for the density and further k-points of its own for the field's response): 4 s on one H100 GPU.", "Our DFT code, RPA@r²SCAN dielectric matrix at one q-point with its ground state (4 atoms, 4 k-points, 779 empty bands, 150 eV screening cutoff): 6 s on 4 vCPUs (AMD EPYC).", "Our DFT code, DD-RSH-CAM single point (4 atoms, 108 k-points): 12 s on 16 vCPUs (AMD EPYC).", "Our DFT code, r²SCAN single point (4 atoms, 96 k-points): 5 s on 4 vCPUs (AMD EPYC).", "Our DFT code, HSE06 single point (4 atoms, 108 k-points): 10 s on 16 vCPUs (AMD EPYC).", "Our DFT code, r²SCAN single point with band energies (4 atoms, 216 k-points, bands at 4 k-points): 6 s on 4 vCPUs (AMD EPYC).", "Our DFT code, r²SCAN DFPT Γ-point phonons, permittivity and Born charges with their ground state (4 atoms, 245 k-points, 700-point k-mesh for the density and further k-points of its own for the field's response): 57 s on 4 vCPUs (AMD EPYC).", "pydefect, finite-size charge corrections, 15 runs: 2 to 4 s each on 4 vCPUs (AMD EPYC), summing to 34 s.", "Its runs, timed or not, include those on the perfect crystal, and the semilocal search for the defect's structures."]}}